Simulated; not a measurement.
{"formula": "Rb3Tl3AgCl8", "space_group": "C2/m", "property": "band gap", "method": {"name": "HSE06, without phonons or spin–orbit coupling, but for the values that name the coupling", "program": "dft", "known_error": "We have no test on such magnets, and in our tests on 44 magnetic insulators of 3d metals HSE06 missed the measured gap by 0.7 eV on average."}, "notes": ["Whether the gap is direct is judged in the zone of the magnetic cell, which is twice as large as the crystal's primitive cell and folds its bands.", "That is with the moments along c, and is only an estimate, since a magnet's band edges may be other states in the two methods.", "The remaining notes are on the crystal's structure and ground state.", "r²SCAN+rVV10 can choose the wrong magnetic order, or give one to a crystal that really has none."], "caution": "The crystal's structure or ground state is in some doubt; see the notes after the results.", "values": {"band_gap_eV": 0.96, "gap_type": "indirect, but nearly direct", "least_direct_gap_eV": 0.98, "band_gap_with_spin_orbit_eV": 0.96, "sizes_of_the_largest_moments_within_atomic_spheres_μB": {"Ag": 0.43, "Cl": 0.13}}, "structure": {"cell": {"a": 15.444, "b": 9.037, "c": 8.997, "beta": 124.72}, "sites": [["Rb", "2a", 0, 0, 0], ["Rb", "4f", 0.25, 0.25, 0.5], ["Tl", "2d", 0, 0.5, 0.5], ["Tl", "4e", 0.25, 0.25, 0], ["Ag", "2b", 0, 0.5, 0], ["Cl", "4i", 0.251, 0, 0.2481], ["Cl", "4i", 0.3065, 0, 0.8087], ["Cl", "8j", 0.0021, 0.2864, 0.7836]], "relaxed_in": "r²SCAN+rVV10", "starting_structure": "a calculated one from the Alexandria database"}, "ground_state": {"method": "r²SCAN+rVV10", "program": "dft", "energy_above_hull_meV_per_atom": 99, "band_gap_eV": 0.35, "band_gap_with_spin_orbit_eV": 0.34, "magnetic_order": "antiferromagnetic"}, "notes_on_the_results": {"notes": ["Spin–orbit coupling doesn't change the gap in r²SCAN+rVV10 on this structure, and so is taken not to change HSE06's.", "The coupling changes the ground state's gap by at most a third, and on average narrows its direct gaps by under a third of the least one, so the bands are taken not to be inverted by it.", "The remaining notes are on the crystal's structure and ground state.", "The spins lie 8.9 Å or more apart and hardly couple, so they would be paramagnetic at all but the lowest temperatures.", "The ground state's band edges weren't searched for again with spin–orbit coupling, so its gap with that may be too wide."]}, "run_times": {"this_property": ["HSE06 single point with band energies, 2 runs (30 atoms, 6 k-points, bands at 6 k-points, spin-polarised): 79 to 80 s each on 32 vCPUs (Intel Xeon).", "PBEsol+U single point, 2 runs (30 atoms, 4 k-points, spin-polarised): 20 to 25 s each on 4 vCPUs (Intel Xeon).", "PBEsol+U search for the lowest filling of the orbitals (30 atoms, 4 k-points, spin-polarised, light settings): 36 s on 4 vCPUs (Intel Xeon).", "Together these used 90 vCPU-minutes."]}}